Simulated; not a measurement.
{"film": "amorphous TiO₂", "guest": "Re", "method": "Plane-wave PAW DFT in our DFT code, at Γ, in fixed periodic cells with one added atom of the guest. Many starts were proposed by a learned potential, and r²SCAN found every structure here, with a cutoff of 330 eV, coarse grids and a held total spin. Energies are single points at those structures, with a free spin and the program's search for lower electronic states, in r²SCAN, r²SCAN+rVV10 and PBEsol at 570 eV, and in HSE06 and DD-PBE0 at 510 eV. (The cutoffs are smooth, and the program's warnings quote their upper ends, 10% higher.) Another method may prefer another site, spin or path than r²SCAN's. DD-PBE0 is PBE0 with 1/ε∞ of exact exchange, here 0.18. A full shell with a wide gap was tested for a magnetic state only in r²SCAN. There is no spin–orbit coupling, and no thermal or zero-point term. A cell's highest filled and lowest empty Kohn–Sham levels are given where they lie at the guest, shifted for its images, which can put them outside the gap.", "cells": "The film is modelled by 6 periodic cells, with no surface, which were chosen from 8 for a low energy and a wide gap. First the learned potential PET-MAD-S 1.6 quenched them from the melt at a median rate of about 50 K/ps, with springs to keep hot anions from pairing. r²SCAN, in an earlier build of our DFT code, then aged each by keeping whichever of over 100 local disturbances lowered it, and r²SCAN+rVV10 relaxed it to zero stress. This record uses 3 of them.", "check_against_measurements": "We found no measured energy of solution or charge level to check these against. Ten ions' bonds in silica, two silicate glasses and As₂Se₃ were a mean of 3.7% from those in X-ray absorption, and mostly too long, which missed our mark of 3%. The measured ions have compensating charges nearby, which these lack, and six are in a glass of another composition.", "known_errors": "Cells scatter by a median 0.14 eV, and in 10 trials another seed's first search moved the stablest energy by a mean of 0.15 eV (each about 6% of a typical one), and at worst by 0.65 eV. In cells four times as large, 9 energies at charge +1 moved by a mean of 0.02 eV (about 1%), 16 at +2 by 0.10 eV (2%), and 10 at higher charges by 0.25 eV (5%), and at worst by 0.53 eV. About a tenth of charged sites have a potential that is centred away from the guest, and can be further off. VASP's r²SCAN, at the same structures, differed from 21 energies of solution by a mean of 0.04 eV (1.5%). A search twice as hard found a site over 0.1 eV lower for 16 of 81 charges, and ended that much higher for 3. Real films have rarer and deeper sites, and other defects, than a few small cells do, and their density may differ.", "film_alone": {"atoms_in_a_cell": {"O": 72, "Ti": 36}, "density_g_per_cm3": 3.83, "r²SCAN_permittivity_at_Γ_as_a_median_of_three_cells": {"static": 33.0, "optical": 5.44}, "gap_at_Γ_eV": {"r²SCAN": 3.01, "r²SCAN+rVV10": 3.01, "PBEsol": 2.63, "HSE06": 4.2, "DD-PBE0": 4.3}}, "definitions": "An energy of solution is that of moving one atom from its own crystal (hcp Re, relaxed in each semilocal method on a dense mesh), or from the vacuum, to the lowest site found in a cell. Any electrons go to or from the middle of that method's gap. A real contact sets another Fermi level, and each eV higher adds the charge × 1 eV, so a negative energy needn't mean that the metal dissolves. A charge is the whole cell's, and needn't be the guest's oxidation state. Its images are corrected by Kumagai and Oba's scheme. Charges from 0 to +6 were tried. A learned potential relaxed over 100 starts in a cell, in its voids and its bonds, and at each charge r²SCAN relaxed the lowest few and some others. In cell 1 r²SCAN also started from low sites found there for Mo, In and Co. In cell 2 r²SCAN also started from low sites found there for Sb, W and Rh. In cell 3 r²SCAN also started from low sites found there for Au, Mo and Pb. The guest replaces no atom, so a slow reaction with the film could end lower. A charge has values only if r²SCAN leaves no loose electron, hole or spin in the film in at least half of the cells, though the film's own bonds may take up or give a pair of electrons. A level under 0 or over the gap lies in a band. Two of the film's atoms count as bonded up to 0.33 Å over their covalent radii's sum, unless both are Si, Ge, B or P and they share two or more N, O or C neighbours. A bond is listed as broken or made only if their distance also changes by over 0.5 Å, and a metal's contacts with metals, Si or Ge aren't listed.", "stablest_charge_at_mid-gap": {"r²SCAN": "+6", "r²SCAN+rVV10": "+6", "PBEsol": "+6", "HSE06": "+6", "DD-PBE0": "+6"}, "its_mean_energy_of_solution_eV": {"from_its_crystal": {"r²SCAN": -4.56, "r²SCAN+rVV10": -4.6, "PBEsol": -3.87}, "from_the_free_atom": {"r²SCAN": -12.07, "r²SCAN+rVV10": -12.56, "PBEsol": -12.65, "HSE06": -11.9, "DD-PBE0": -11.81}}, "references'_moments_μB": {"the_free_atom": 5.0}, "mean_charge_levels_over_the_valence_edge_eV": {"r²SCAN": {"+6/+5": 2.15, "+5/+3": 2.59}, "r²SCAN+rVV10": {"+6/+5": 2.15, "+5/+3": 2.58}, "PBEsol": {"+6/+5": 1.81, "+5/+3": 2.45}, "HSE06": {"+6/+5": 2.72, "+5/+3": 3.29}, "DD-PBE0": {"+6/+5": 2.76, "+5/+3": 3.32}}, "methods_agree_on": {"the_stablest_charge": true, "the_sign_from_its_crystal": true, "the_sign_from_the_free_atom": true}, "by_charge": {"+3": {"mean_from_its_crystal_eV": {"r²SCAN": -1.74, "r²SCAN+rVV10": -1.8, "PBEsol": -1.11}, "mean_from_the_free_atom_eV": {"r²SCAN": -9.24, "r²SCAN+rVV10": -9.76, "PBEsol": -9.9, "HSE06": -8.9, "DD-PBE0": -8.84}, "r²SCAN_lowest_sites": {"cell 1": {"from_its_crystal_eV": -0.8, "charge_correction_in_that_eV": 0.29, "film's_bonds_changed": {"broken": {"Ti–O": 4}, "made": {"Ti–O": 3}}, "neighbours_Å": "O 2.00, O 2.00, O 2.01, O 2.02, O 2.09, O 2.10", "guest's_Bader_charge_e": 2.08, "cell's_moment_μB": 2.0, "guest's_Hirshfeld_moment_μB": 1.51, "highest_filled_level": {"over_the_film's_valence_edge_eV": 1.8, "share_on_the_guest": 0.32}, "atoms_within_3.6_Å_of_the_guest_xyz": "O 1.53 -1.10 0.67; O -1.66 -0.46 1.03; O 1.59 0.90 -0.84; O 0.16 1.51 1.33; O -0.27 -1.69 -1.20; O -0.93 1.50 -1.14; Ti -1.61 -2.16 0.15; Ti 1.01 -1.33 -2.48; Ti -1.12 2.76 0.49; O 0.38 0.36 -3.03; Ti 0.87 2.20 -1.99; Ti 1.14 -2.03 2.17; O -0.52 -2.73 1.72; Ti 3.31 0.11 -0.23; O 1.10 -0.46 3.15; O -2.79 1.82 0.75; Ti 1.50 1.54 2.66; O 2.66 -1.31 -1.79; O 0.44 3.45 -0.60; O 3.02 0.74 1.71"}, "cell 2": {"from_its_crystal_eV": -3.18, "charge_correction_in_that_eV": -0.07, "film's_bonds_changed": {"broken": {"Ti–O": 37}, "made": {"Ti–O": 31}}, "neighbours_Å": "O 1.95, O 1.95, O 1.96, O 2.04, O 2.05, O 2.05, Ti 2.51", "guest's_Bader_charge_e": 2.21, "cell's_moment_μB": 2.0, "guest's_Hirshfeld_moment_μB": 1.37, "highest_filled_level": {"over_the_film's_valence_edge_eV": 2.13, "share_on_the_guest": 0.47}, "atoms_within_3.6_Å_of_the_guest_xyz": "O 1.81 -0.45 -0.56; O 0.66 0.64 1.72; O -0.78 -1.66 0.69; O -1.68 1.14 0.09; O 0.79 1.85 -0.42; O -0.96 -0.38 -1.78; Ti -0.79 1.69 -1.68; Ti 0.70 2.72 1.39; Ti 2.55 1.37 -1.31; Ti -2.57 -1.13 -1.67; O -2.43 0.06 2.46; Ti -3.25 0.80 1.06; Ti -2.22 -2.66 0.74; O 1.34 -2.67 -1.96; O -3.43 -1.05 0.10"}, "cell 3": {"from_its_crystal_eV": -1.24, "charge_correction_in_that_eV": 0.37, "film's_bonds_changed": {"broken": {"Ti–O": 51}, "made": {"Ti–O": 49}}, "neighbours_Å": "O 1.94, O 1.97, O 2.03, O 2.04, O 2.07, O 2.09", "guest's_Bader_charge_e": 2.31, "cell's_moment_μB": 2.0, "guest's_Hirshfeld_moment_μB": 1.8, "atoms_within_3.6_Å_of_the_guest_xyz": "O 0.38 -1.74 -0.76; O 1.37 -0.43 1.35; O -1.02 -1.37 1.10; O -1.13 1.62 0.50; O 1.18 1.51 -0.77; O -0.96 0.50 -1.79; Ti -0.57 2.47 -1.21; O -0.69 0.29 3.05; O -2.27 -1.72 -1.54; Ti 2.52 -2.02 0.88; O 2.89 -1.35 -1.04; Ti -0.69 -2.87 -1.70; O -3.10 0.05 1.59; Ti -0.48 -3.19 1.44; Ti -2.05 -1.08 2.68; Ti -2.54 1.85 1.69"}}}, "+4": {"mean_from_its_crystal_eV": {"r²SCAN": -2.75, "r²SCAN+rVV10": -2.81, "PBEsol": -1.99}, "mean_from_the_free_atom_eV": {"r²SCAN": -10.26, "r²SCAN+rVV10": -10.77, "PBEsol": -10.78, "HSE06": -10.02, "DD-PBE0": -9.9}, "r²SCAN_lowest_sites": {"cell 1": {"from_its_crystal_eV": -1.74, "charge_correction_in_that_eV": 0.48, "film's_bonds_changed": {"broken": {"Ti–O": 4}, "made": {"Ti–O": 3}}, "neighbours_Å": "O 1.96, O 1.99, O 2.00, O 2.00, O 2.02, O 2.09", "guest's_Bader_charge_e": 2.32, "cell's_moment_μB": 3.0, "guest's_Hirshfeld_moment_μB": 2.01, "highest_filled_level": {"over_the_film's_valence_edge_eV": 1.23, "share_on_the_guest": 0.47}, "atoms_within_3.6_Å_of_the_guest_xyz": "O 1.55 0.87 -0.82; O 0.10 1.47 1.33; O 1.49 -1.16 0.65; O -1.64 -0.59 0.99; O -0.42 -1.69 -1.04; O -0.96 1.44 -1.18; Ti 0.83 -1.55 -2.42; Ti -1.20 2.71 0.46; O 0.35 0.14 -3.00; Ti -1.88 -2.38 0.25; Ti 0.83 2.18 -2.00; Ti 1.11 -2.13 2.14; Ti 3.25 0.04 -0.24; O 1.07 -0.56 3.12; O -0.54 -2.84 1.70; Ti 1.48 1.46 2.66; O -2.82 1.70 0.73; O 2.51 -1.39 -1.85; O 0.39 3.39 -0.63; O 2.98 0.65 1.70"}, "cell 2": {"from_its_crystal_eV": -4.17, "charge_correction_in_that_eV": 0.04, "film's_bonds_changed": {"broken": {"Ti–O": 37}, "made": {"Ti–O": 31}}, "neighbours_Å": "O 1.83, O 1.90, O 1.93, O 2.00, O 2.07, O 2.08, Ti 2.58", "guest's_Bader_charge_e": 2.45, "cell's_moment_μB": 1.0, "guest's_Hirshfeld_moment_μB": 0.65, "highest_filled_level": {"over_the_film's_valence_edge_eV": 1.95, "share_on_the_guest": 0.45}, "lowest_empty_level": {"over_the_film's_valence_edge_eV": 2.65, "share_on_the_guest": 0.31}, "atoms_within_3.6_Å_of_the_guest_xyz": "O 1.65 -0.40 -0.69; O -0.81 -1.56 0.71; O 0.61 0.66 1.70; O -1.63 1.15 0.07; O -0.99 -0.35 -1.78; O 0.75 1.89 -0.43; Ti -0.81 1.74 -1.72; Ti 0.67 2.78 1.36; Ti 2.50 1.46 -1.36; Ti -2.61 -1.09 -1.72; O -2.45 0.11 2.41; Ti -2.27 -2.61 0.72; Ti -3.28 0.85 1.02; O 1.33 -2.62 -2.02"}, "cell 3": {"from_its_crystal_eV": -2.36, "charge_correction_in_that_eV": 0.37, "film's_bonds_changed": {"broken": {"Ti–O": 9}, "made": {"Ti–O": 10}}, "neighbours_Å": "O 1.93, O 1.96, O 1.99, O 1.99, O 2.03, O 2.05", "guest's_Bader_charge_e": 2.43, "cell's_moment_μB": 3.0, "guest's_Hirshfeld_moment_μB": 1.96, "highest_filled_level": {"over_the_film's_valence_edge_eV": 1.79, "share_on_the_guest": 0.46}, "atoms_within_3.6_Å_of_the_guest_xyz": "O 0.23 -1.75 -0.79; O 0.24 1.76 0.83; O 0.36 0.66 -1.84; O -1.86 0.10 -0.72; O 1.77 -0.31 0.94; O -0.51 -0.92 1.76; Ti -1.46 0.51 -2.65; Ti 1.36 -1.76 2.14; Ti -1.09 -2.62 -1.64; Ti -1.28 2.49 1.76; O -2.32 -2.53 -0.25; O -2.75 2.03 0.68; Ti -1.93 -0.69 2.90; Ti 1.86 0.52 -3.01; Ti 3.21 0.84 1.40"}}}, "+5": {"mean_from_its_crystal_eV": {"r²SCAN": -3.92, "r²SCAN+rVV10": -3.96, "PBEsol": -3.37}, "mean_from_the_free_atom_eV": {"r²SCAN": -11.42, "r²SCAN+rVV10": -11.92, "PBEsol": -12.16, "HSE06": -11.28, "DD-PBE0": -11.19}, "r²SCAN_lowest_sites": {"cell 1": {"from_its_crystal_eV": -3.09, "charge_correction_in_that_eV": 0.5, "film's_bonds_changed": {"broken": {"Ti–O": 11}, "made": {"Ti–O": 12}}, "neighbours_Å": "O 1.67, O 1.93, O 1.93, O 2.03, O 2.13, O 2.16", "guest's_Bader_charge_e": 2.61, "cell's_moment_μB": 0, "highest_filled_level": {"over_the_film's_valence_edge_eV": 1.83, "share_on_the_guest": 0.49}, "atoms_within_3.6_Å_of_the_guest_xyz": "O -1.61 -0.42 -0.16; O -0.14 1.85 -0.52; O 1.18 -0.35 -1.49; O -0.13 0.61 1.93; O 0.34 -2.07 0.38; O 1.99 -0.09 0.83; Ti 2.36 -1.75 -0.24; O -0.67 -1.97 -2.27; O -1.88 -1.40 2.29; Ti 1.69 0.18 2.90; Ti -1.73 0.94 2.75; Ti -0.46 -2.53 2.27; O 2.37 2.51 0.06; Ti 0.95 -1.51 -2.97; O -2.81 1.70 -1.14; Ti -1.42 2.44 -2.05; Ti 0.87 3.44 -0.42"}, "cell 2": {"from_its_crystal_eV": -5.26, "charge_correction_in_that_eV": 0.09, "film's_bonds_changed": {"broken": {"Ti–O": 37}, "made": {"Ti–O": 30}}, "neighbours_Å": "O 1.70, O 1.90, O 1.90, O 2.04, O 2.05, O 2.08", "guest's_Bader_charge_e": 2.66, "cell's_moment_μB": 0, "highest_filled_level": {"over_the_film's_valence_edge_eV": 1.47, "share_on_the_guest": 0.41}, "atoms_within_3.6_Å_of_the_guest_xyz": "O 1.46 -0.71 -0.52; O 0.48 0.74 1.68; O -0.92 -1.50 0.72; O -1.63 1.23 0.05; O -1.01 -0.31 -1.76; O 0.79 1.84 -0.53; Ti -0.81 1.79 -1.76; Ti 0.65 2.82 1.26; Ti -2.65 -1.05 -1.76; O -2.49 0.18 2.38; Ti 2.71 1.70 -1.48; Ti -2.35 -2.56 0.67; Ti -3.28 0.90 0.99; O 2.50 0.27 -2.52; O 1.33 -2.60 -2.08"}, "cell 3": {"from_its_crystal_eV": -3.4, "charge_correction_in_that_eV": 0.48, "film's_bonds_changed": {"broken": {"Ti–O": 13}, "made": {"Ti–O": 12}}, "neighbours_Å": "O 1.76, O 1.80, O 1.96, O 2.00, O 2.04, O 2.10", "guest's_Bader_charge_e": 2.66, "cell's_moment_μB": 0, "highest_filled_level": {"over_the_film's_valence_edge_eV": 1.69, "share_on_the_guest": 0.53}, "atoms_within_3.6_Å_of_the_guest_xyz": "O -0.24 1.54 0.82; O 0.06 -1.67 -0.69; O 1.78 -0.19 0.81; O 0.30 0.71 -1.85; O -1.90 0.15 -0.71; O -0.49 -0.89 1.84; Ti 1.40 -1.46 2.27; Ti -1.55 0.58 -2.63; Ti -1.33 -2.63 -1.62; O -2.41 -2.50 -0.18; Ti 1.84 0.61 -2.92; Ti -1.97 -0.61 2.89; Ti -3.53 0.53 0.14"}}}, "+6": {"mean_from_its_crystal_eV": {"r²SCAN": -4.56, "r²SCAN+rVV10": -4.6, "PBEsol": -3.87}, "mean_from_the_free_atom_eV": {"r²SCAN": -12.07, "r²SCAN+rVV10": -12.56, "PBEsol": -12.65, "HSE06": -11.9, "DD-PBE0": -11.81}, "r²SCAN_lowest_sites": {"cell 1": {"from_its_crystal_eV": -3.76, "charge_correction_in_that_eV": 0.79, "film's_bonds_changed": {"broken": {"Ti–O": 11}, "made": {"Ti–O": 12}}, "neighbours_Å": "O 1.68, O 1.87, O 1.88, O 1.97, O 2.13, O 2.14", "guest's_Bader_charge_e": 2.85, "cell's_moment_μB": 1.0, "guest's_Hirshfeld_moment_μB": 0.65, "highest_filled_level": {"over_the_film's_valence_edge_eV": 1.02, "share_on_the_guest": 0.46}, "lowest_empty_level": {"over_the_film's_valence_edge_eV": 2.19, "share_on_the_guest": 0.37}, "atoms_within_3.6_Å_of_the_guest_xyz": "O -1.60 -0.46 -0.22; O -0.18 1.77 -0.58; O 1.11 -0.38 -1.48; O -0.16 0.54 1.89; O 1.95 -0.15 0.83; O 0.31 -2.09 0.38; Ti 2.32 -1.82 -0.22; O -0.72 -2.03 -2.28; O -1.90 -1.47 2.23; Ti 1.67 0.11 2.91; O 2.30 2.45 0.03; Ti -1.79 0.90 2.73; O -2.83 1.63 -1.15; Ti -0.51 -2.61 2.28; Ti 0.90 -1.57 -3.01; Ti -1.49 2.41 -2.10; Ti 0.84 3.43 -0.43; Ti 3.40 1.01 -0.37"}, "cell 2": {"from_its_crystal_eV": -5.76, "charge_correction_in_that_eV": 0.31, "film's_bonds_changed": {"broken": {"Ti–O": 37}, "made": {"Ti–O": 30}}, "neighbours_Å": "O 1.70, O 1.85, O 1.86, O 2.00, O 2.08, O 2.11", "guest's_Bader_charge_e": 2.88, "cell's_moment_μB": 1.0, "guest's_Hirshfeld_moment_μB": 0.63, "highest_filled_level": {"over_the_film's_valence_edge_eV": 1.06, "share_on_the_guest": 0.46}, "lowest_empty_level": {"over_the_film's_valence_edge_eV": 2.19, "share_on_the_guest": 0.35}, "atoms_within_3.6_Å_of_the_guest_xyz": "O 1.50 -0.67 -0.42; O -0.90 -1.45 0.70; O 0.39 0.83 1.62; O -0.90 -0.20 -1.77; O 0.72 1.84 -0.64; O -1.67 1.29 -0.08; Ti -0.91 1.99 -1.85; Ti 0.61 2.89 1.17; Ti -2.60 -0.91 -1.81; O -2.50 0.26 2.29; O 2.38 0.33 -2.54; O 1.29 -2.49 -2.13; Ti -2.41 -2.49 0.61; Ti 2.65 1.78 -1.54; Ti -3.31 0.99 0.92; Ti 1.29 0.55 3.31"}, "cell 3": {"from_its_crystal_eV": -4.17, "charge_correction_in_that_eV": 0.63, "film's_bonds_changed": {"broken": {"Ti–O": 14}, "made": {"Ti–O": 14}}, "neighbours_Å": "O 1.78, O 1.82, O 1.84, O 1.98, O 2.03, O 2.07", "guest's_Bader_charge_e": 2.9, "cell's_moment_μB": 1.0, "guest's_Hirshfeld_moment_μB": 0.7, "highest_filled_level": {"over_the_film's_valence_edge_eV": 0.96, "share_on_the_guest": 0.51}, "lowest_empty_level": {"over_the_film's_valence_edge_eV": 2.33, "share_on_the_guest": 0.35}, "atoms_within_3.6_Å_of_the_guest_xyz": "O 0.29 1.60 0.71; O -1.69 0.09 -0.66; O 0.31 -1.69 -0.66; O 0.39 0.63 -1.84; O -0.44 -0.86 1.79; O 1.85 -0.35 0.85; Ti -1.55 0.53 -2.60; Ti 1.48 -1.59 2.28; Ti -1.15 -2.61 -1.56; O -2.25 -2.51 -0.13; O -2.75 1.97 0.79; Ti 1.95 0.56 -2.88; Ti -1.90 -0.65 2.92; Ti 3.16 0.85 1.45"}}}}, "charges_with_no_value": {"0": "In r²SCAN an electron lies in the film, away from the guest, in most or all of the cells.", "+1": "In r²SCAN an electron lies in the film, away from the guest, in most or all of the cells.", "+2": "In r²SCAN an electron lies in the film, away from the guest, in most or all of the cells."}, "doubts": ["Some of these results are doubtful; see the notes after them."], "notes_on_the_results": {"doubts": ["At charge +3 in cell 2, the film ends 0.15 eV lower in r²SCAN once the guest is taken out again, and that gain isn't counted.", "At charge +3 in cell 3, in HSE06 and DD-PBE0, an electron lies in the film, away from the guest.", "At charge +3 in cell 3, the program questions the state or energy in HSE06 and DD-PBE0 (changed_orbitals).", "At charge +4 in cell 2, the film ends 0.15 eV lower in r²SCAN once the guest is taken out again, and that gain isn't counted.", "At charge +5 in cell 2, the film ends 0.15 eV lower in r²SCAN once the guest is taken out again, and that gain isn't counted.", "At charge +6 in cell 2, the film ends 0.15 eV lower in r²SCAN once the guest is taken out again, and that gain isn't counted."]}, "run_times": ["the guest's starting places, by geometry alone, 3 runs: 8 to 11 s each on 4 vCPUs (AMD EPYC 9755).", "relaxations with a learned potential, and not DFT, 42 runs (109 atoms): 3 to 22 s each on one shared H100.", "relaxations at each charge, in r²SCAN at the searches' cutoff, in our DFT code, 3 runs (109 atoms): 242 to 329 s each on one H100.", "relaxations at each charge, in r²SCAN at the searches' cutoff, in our DFT code, 13 runs (109 atoms): 395 to 2,120 s each on 4 vCPUs (AMD EPYC 9755).", "single points in r²SCAN, then r²SCAN+rVV10, then PBEsol, with the search for lower states, in our DFT code, 15 runs (108 to 109 atoms): 77 to 751 s each on 8 vCPUs (AMD EPYC, AMD EPYC 9755).", "single points in HSE06, then DD-PBE0, with the search for lower states, in our DFT code, 3 runs (108 atoms): 14 to 15 s each on one H200.", "relaxations of the film with the guest taken out, in r²SCAN at the searches' cutoff, in our DFT code, 4 runs (108 atoms): 166 to 1,356 s each on 4 vCPUs (AMD EPYC 9755).", "single points in r²SCAN, with the search for lower states, in our DFT code, 4 runs (108 atoms): 86 to 359 s each on 8 vCPUs (AMD EPYC 9755).", "single points in HSE06, then DD-PBE0, with the search for lower states, in our DFT code, 12 runs (109 atoms): 25 to 71 s each on one H100.", "the free atom in r²SCAN, in our DFT code (1 atoms): 25 s on 8 vCPUs (AMD EPYC).", "the free atom in r²SCAN+rVV10, in our DFT code (1 atoms): 38 s on 8 vCPUs (AMD EPYC).", "the free atom in PBEsol, in our DFT code (1 atoms): 18 s on 8 vCPUs (AMD EPYC).", "the free atom in HSE06, in our DFT code (1 atoms): 29 s on 8 vCPUs (AMD EPYC).", "the free atom in DD-PBE0, in our DFT code (1 atoms): 35 s on 8 vCPUs (AMD EPYC 9755).", "the guest's own crystal, relaxed in r²SCAN, in our DFT code (2 atoms): 18 s on 8 vCPUs (AMD EPYC).", "the guest's own crystal, relaxed in r²SCAN+rVV10, in our DFT code (2 atoms): 19 s on 8 vCPUs (AMD EPYC).", "the guest's own crystal, relaxed in PBEsol, in our DFT code (2 atoms): 13 s on 8 vCPUs (AMD EPYC)."]}